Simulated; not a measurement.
{"material": "amorphous Sn₅₉Zn₄₁ oxide", "nominal_atomic_percent": {"O": 61.39, "Sn": 22.78, "Zn": 15.83}, "how_its_cells_were_made": "The learned potential PET-MAD-S 1.6 cooled 6 melts of about 101 atoms (starting temperature 3300 to 3700 K) at 73 to 240 K/ps, with its pressure corrected to DFT's, to 45% of their starting temperature, and then to 300 K in a few ps. VASP, in r²SCAN+rVV10 without spin, then relaxed each glass's atoms and volume at 0 K. Springs kept the hot anions from pairing. So fast a quench leaves more disorder than a real glass has, and the composition may really crystallise or unmix.", "cell": "Number 4 of 6. One cell's values scatter about the glass's.", "atoms_in_the_cell": {"O": 62, "Sn": 23, "Zn": 16}, "structure": {"method": "A learned potential's quench, last relaxed in r²SCAN+rVV10 by our DFT code.", "cubic_cell_side_angstrom": 10.757, "positions_angstrom": {"O": [[5.97, 10.0, 7.99], [8.42, 5.78, 9.32], [4.26, 10.57, 5.7], [5.49, 2.37, 7.18], [8.23, 0.82, 7.37], [9.71, 10.58, 9.82], [8.3, 6.17, 1.25], [3.68, 5.4, 4.96], [0.81, 9.37, 2.47], [4.06, 8.12, 3.97], [10.39, 1.63, 1.05], [8.83, 5.45, 5.07], [6.68, 7.34, 6.62], [2.69, 3.66, 7.21], [3.17, 0.34, 3.14], [0.8, 4.1, 5.11], [1.54, 2.93, 2.93], [7.26, 3.88, 2.32], [1.65, 6.57, 6.78], [9.62, 10.2, 4.75], [1.15, 9.15, 10.46], [9.84, 7.71, 5.92], [4.29, 10.44, 0.53], [0.07, 2.3, 8.55], [8.8, 10.03, 1.99], [0.51, 6.91, 9.22], [2.95, 0.34, 8.18], [8.6, 8.77, 8.19], [0.86, 6.17, 1.04], [7.53, 1.97, 0.15], [10.71, 4.73, 7.54], [1.05, 6.79, 4.19], [4.69, 2.26, 1.93], [9.06, 7.58, 3.35], [8.84, 1.81, 3.24], [6.73, 1.09, 4.99], [1.75, 0.66, 0.47], [6.38, 3.89, 5.2], [9.92, 4.18, 2.63], [3.48, 7.8, 1.38], [1.17, 1.22, 5.82], [6.19, 0.22, 2.64], [0.46, 9.85, 7.45], [1.81, 9.09, 5.09], [5.69, 4.45, 10.61], [6.66, 6.39, 3.76], [4.06, 2.75, 4.54], [9.52, 8.16, 0.07], [7.72, 3.47, 8.04], [4.01, 7.96, 6.8], [3.52, 8.42, 9.53], [5.11, 1.81, 9.73], [6.96, 9.18, 4.75], [2.3, 3.32, 0.42], [3.04, 5.76, 9.73], [5.99, 7.28, 9.56], [6.17, 7.9, 1.48], [6.77, 10.08, 10.57], [9.54, 2.46, 5.87], [5.09, 4.99, 7.83], [4.32, 5.08, 2.27], [9.94, 4.06, 10.75]], "Sn": [[10.46, 8.81, 8.98], [8.0, 0.05, 3.68], [2.18, 10.42, 6.52], [2.11, 7.32, 10.65], [8.35, 5.37, 3.09], [4.86, 0.94, 4.07], [5.59, 9.07, 6.27], [5.85, 1.02, 0.72], [7.83, 10.47, 8.93], [9.89, 6.16, 10.67], [10.73, 8.59, 4.15], [7.95, 7.41, 5.11], [2.8, 7.23, 5.32], [10.55, 10.35, 0.96], [4.53, 3.96, 6.19], [10.74, 5.85, 5.81], [8.8, 2.78, 1.44], [5.95, 3.47, 8.94], [2.71, 1.79, 1.78], [5.17, 8.73, 10.69], [7.52, 2.51, 6.25], [4.96, 6.88, 2.71], [0.81, 2.93, 6.82]], "Zn": [[2.81, 9.25, 2.67], [4.4, 6.76, 8.42], [0.87, 4.28, 1.54], [1.87, 5.29, 8.23], [7.56, 7.14, 8.31], [10.39, 2.75, 4.04], [4.77, 0.8, 8.06], [2.51, 4.11, 4.09], [0.79, 2.19, 10.26], [5.55, 3.77, 3.22], [9.94, 0.38, 6.47], [3.83, 4.52, 0.38], [8.16, 8.25, 1.54], [9.43, 3.82, 8.81], [6.88, 5.9, 10.71], [2.73, 10.32, 9.92]]}}, "density": {"method": "The volume that VASP's r²SCAN+rVV10 gave after the learned potential's quench.", "known_error": "It was 4% from the measured density (root mean square) in 45 oxide glasses and dense films.", "g_per_cm3": 6.36}, "thermal_conductivity": {"method": "Calculated by the harmonic theory of Allen and Feldman, in r²SCAN+rVV10 without spin, by our plane-wave PAW DFT code. That relaxed the cell's atoms again at its volume, to 0.003 eV/Å, and found its force constants by perturbation theory, at 500 eV and Γ. They were interpolated to 4×4×4 wavevectors, with the long-ranged forces of the Born charges. A mode's diffusivity sums its couplings to the others by the heat flux, and we gave that sum's delta function a Gaussian's standard deviation of 1.1 meV, which is four spacings of the lower half of the modes. The modes have Bose–Einstein statistics, and the structure is frozen at every temperature. Anharmonicity, the long free paths of sound waves, any electrons' heat and a film's interfaces are left out.", "known_error": "It usually reads low, and it failed its check on films. For about 55 bulk oxide glasses at room temperature, it gave a median 0.8 of the measured value, and 0.65 to 1.1 for eight in ten. About a quarter of those were measured as diffusivities, which we multiplied by our own heat capacities. For 19 oxide and nitride films the median was 0.8 too, but that range was 0.5 to 1.6, and it predicted the changes between one laboratory's films no better than assuming none. In–Zn and In–Ga–Zn oxides read 0.45 to 0.75, and no oxide of Hf or Zr could be checked. Other temperatures are nearly unchecked, and the cold values can be much lower still, as Si₃N₄'s was at 100 K.", "at_300_k_w_per_m_k": 0.786, "along_x_y_and_z_at_300_k_w_per_m_k": [0.852, 0.738, 0.767], "by_temperature_w_per_m_k": {"100 K": 0.426, "150 K": 0.566, "200 K": 0.666, "250 K": 0.736, "300 K": 0.786, "400 K": 0.846, "500 K": 0.879, "600 K": 0.898}}, "dielectric_response": {"method": "Perturbation theory in r²SCAN+rVV10 by our DFT code, on a shifted 2×2×2 mesh, with the ions' part from the harmonic modes at Γ. One soft mode can dominate that part in a cell.", "known_error": "These weren't themselves checked against measurements. In 356 oxide cells both constants were a median 2% above those of a method in VASP, whose static constant erred by about 25% against measured oxides. That one was 1.6 to 1.8 times too high for five of nine films with much La or Zr, and only 0.4 to 0.6 of the four highest measured constants, those of Nb₂O₅, SrTa₂O₆, LaLuO₃ and a bismuth borate.", "electronic_dielectric_constant": 4.25, "static_dielectric_constant": 13.1, "mean_born_charges_e": {"O": -2.06, "Sn": 4.0, "Zn": 2.23}}, "notes_on_the_results": {"remarks": ["1 of the 6 melts showed Bragg peaks at first, and ended amorphous only when cooled again, faster."]}, "run_times": ["r²SCAN+rVV10 relaxation, perturbation theory with a field and Allen–Feldman sums in our DFT code (101 atoms): 812 s on 16 vCPUs (AMD EPYC)."]}